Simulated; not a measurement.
{"material": "amorphous SiO₂/largely crystalline HfO₂ with an oxide layer of 75% P and 25% Nb", "family": "dipole layers between amorphous silica and largely crystalline hafnia", "design": {"dopant": "Nb", "codopant": "P", "share": 75}, "added_cations_1e14_per_cm2": {"Nb": 1.81, "P": 5.44}, "method": "Learned potentials made this structure. NEP89 quenched the two films, and PET-MAD relaxed them, and then, with every mass set to 25 u, melted the middle of the stack at 5000 K, held it at 3200 K for 4.5 ps, cooled it to 1400 K in 9 ps and then to 100 K, and relaxed it. r²SCAN at 500 eV (PAW, Γ point, dipole correction) then relaxed it for up to 12 steps, towards 0.12 eV/Å. Atoms tagged 0 stayed where the potentials put them, and those tagged 2 moved as one body. The undoped stacks' and crystalline oxides' values were calculated beforehand in the DFT code, with the same PAW files. A threshold shift is the vacuum step of a blank, which is the same stack with a layer of HfO₂, less this stack's. Each film's order is measured by the strongest Bragg peak of its outermost 12 cations, which is 1 in a perfect crystal. With only that many atoms, even a glass has a sizeable peak by chance. They are mostly atoms that are held during the melt, so either film can be less ordered nearer the layer. A cell counts only if a chain of bonds to oxygen joins the silica to the hafnia. By our own rule, a bond is within 1.25 times the sum of two covalent radii, or 3.1 Å for Ag, Cd, Hg, Tl, Pb, Bi and Po. This test wasn't applied to the blank's cells, or to those of the check against measurements. In trials with P alone, no chain of bonds joined the silica to the hafnia in 3 of 16 cells. The shift of such a cell is that of two separate faces with the oxide between them, and not of a bonded gate stack.", "check_against_measurements": "This method missed its check: for six elements, differences between mean shifts were 0.32 V off, where 0.25 was allowed and predicting no change gives 0.44. That supports a large change's direction, and not its size. The other quantities are unchecked. No measured shift was compared for Nb. No measured shift was compared for P.", "limits": "There is no silicon channel, gate metal or fixed charge, and the layer was put at the interface by hand. The potentials have no explicit long-range electrostatics. PET-MAD's energies favour large dipoles more than r²SCAN's do, so it probably exaggerates differences between layers. The slab's free faces can set its gap. The melt's height is fixed by an assumed volume for each oxide, which the added thickness mostly repeats.", "zero_of_the_shifts": "The blank only adds HfO₂ to HfO₂, which should shift nothing, yet its vacuum step lies 0.26 ± 0.05 V from that of the stack with no layer, for an unknown cause. So the zero of these shifts is unsure by about that much, and those from the blank were mostly more negative than the measured ones.", "threshold_shift_of_all_cells_V": {"mean": -0.595, "standard_error": 0.086, "cells": 114, "mean_from_the_stack_with_no_layer": -0.318}, "r2SCAN": {"vacuum_step_hafnia_less_silica_eV": -0.938, "slab_gap_eV": 2.684, "highest_filled_state_shares": {"Si": 0.0, "O": 0.95, "Hf": 0.05, "P": 0.0, "Nb": 0.0}, "lowest_empty_state_shares": {"Si": 0.01, "O": 0.34, "Hf": 0.0, "P": 0.02, "Nb": 0.63}, "threshold_shift_V": -1.037, "largest_force_left_eV_per_angstrom": 0.077, "dopants": {"Nb": {"effective_coordination_number": 4.36, "oxygen_bond_angstrom": 1.874, "share_of_its_oxygens_on_Si": 0.33, "share_of_its_oxygens_on_Hf": 0.22}, "P": {"effective_coordination_number": 3.87, "oxygen_bond_angstrom": 1.536, "share_of_its_oxygens_on_Si": 0.14, "share_of_its_oxygens_on_Hf": 0.5}}, "strongest_Bragg_peak_of_the_outermost": {"Hf": 1.0, "Si": 0.51}, "fewest_bonds_to_cut_to_part_the_films": 4, "Si_O_Si_bridges": 45, "oxygens_on_one_Si": 6, "O_O_bonds": 0}, "structure_from_the_learned_potentials": {"cell_angstrom": [10.5, 10.5, 30.0], "elements": "Si Si O O O Si O Si Si O O Si O O Si O O O O O O Si O O Si Si Si Si O O O Si O O O O Si O Si O O O O O Si O O O Si O O Si O Si O O Si O O O Si O Si O O O O O Si O Si O O O O Hf O Hf O Hf O O Hf O Hf Hf O O Hf O O O Hf O Hf O Hf O O O Hf O Hf O Hf Hf O Hf O O O O O O O O O O O O Hf O O O O Hf Hf O O Hf O O O Hf Hf Hf O Hf O O Hf O O O O P O O P O O O P O O P O O O P O O O O O O O O Nb P Nb O", "tags": "0110110001000111101101101011110110011101111111001001001110100000110001002121111122221222211212122111112211122121112121212212121212222122211122111111111111111111111111111111", "positions_angstrom": [[5.265, 9.789, 6.121], [7.56, 5.774, 9.183], [0.903, 5.579, 13.087], [4.364, 3.748, 6.526], [8.658, 5.302, 10.294], [1.041, 4.052, 12.594], [2.082, 4.79, 7.176], [4.171, 7.804, 8.134], [0.012, 1.104, 6.848], [3.271, 9.694, 11.837], [4.382, 6.175, 7.853], [0.307, 8.926, 5.856], [2.952, 1.602, 7.331], [10.209, 0.655, 13.602], [9.293, 8.402, 11.265], [7.005, 1.74, 12.966], [6.527, 5.859, 12.784], [5.263, 8.869, 7.498], [10.482, 3.802, 11.387], [9.632, 9.952, 11.287], [6.665, 4.502, 8.646], [3.768, 8.239, 11.305], [1.788, 2.927, 9.075], [0.81, 10.486, 5.959], [10.212, 0.726, 11.988], [8.231, 9.89, 6.093], [1.141, 6.713, 11.945], [6.558, 7.1, 11.699], [2.488, 3.964, 11.914], [1.247, 1.048, 11.585], [0.596, 0.721, 8.346], [5.747, 4.959, 13.864], [0.858, 3.027, 13.83], [3.448, 6.298, 5.485], [4.139, 8.991, 5.195], [7.899, 7.964, 11.956], [2.813, 0.633, 11.316], [6.983, 2.761, 10.635], [2.056, 1.378, 8.664], [2.664, 7.206, 11.871], [9.312, 8.075, 9.69], [7.666, 0.922, 16.373], [6.548, 6.65, 10.127], [4.756, 3.917, 13.146], [10.214, 4.883, 10.199], [3.823, 1.767, 11.882], [1.498, 8.148, 5.065], [10.365, 4.466, 8.652], [10.416, 1.939, 14.562], [6.758, 9.815, 5.434], [2.825, 8.132, 7.276], [5.904, 3.391, 9.553], [8.307, 6.558, 7.945], [2.994, 7.885, 5.668], [3.918, 8.109, 9.695], [2.922, 0.544, 9.706], [3.963, 3.388, 11.846], [8.932, 0.849, 6.484], [0.008, 7.823, 12.157], [9.318, 9.075, 5.167], [3.603, 5.219, 6.746], [0.397, 2.699, 6.737], [4.455, 2.186, 7.132], [5.073, 0.924, 6.295], [4.713, 3.931, 10.512], [0.788, 6.062, 10.481], [5.297, 2.321, 8.531], [10.45, 8.149, 7.274], [1.056, 3.74, 7.846], [5.204, 7.926, 11.972], [9.045, 8.014, 8.104], [8.076, 9.159, 7.526], [2.11, 5.706, 24.875], [3.872, 9.984, 19.164], [9.105, 5.706, 24.872], [8.967, 8.403, 19.246], [9.113, 9.651, 17.513], [3.979, 6.119, 20.863], [7.056, 7.711, 19.243], [7.449, 0.665, 20.797], [9.099, 2.897, 24.931], [2.104, 0.456, 24.881], [0.356, 1.748, 24.509], [0.36, 0.494, 22.926], [8.837, 3.334, 19.664], [9.112, 9.585, 23.412], [9.11, 0.458, 24.883], [0.356, 3.221, 23.123], [3.858, 6.996, 24.508], [5.368, 10.002, 16.9], [5.603, 7.155, 21.298], [5.607, 8.146, 24.935], [7.197, 6.101, 20.814], [5.603, 0.456, 24.868], [2.288, 8.596, 19.508], [7.365, 0.489, 22.925], [2.108, 4.334, 23.404], [9.207, 4.634, 21.192], [2.017, 4.719, 21.346], [2.217, 2.838, 17.831], [5.508, 3.677, 19.121], [5.648, 10.267, 21.233], [9.103, 4.332, 23.406], [7.343, 5.742, 22.925], [0.365, 6.31, 20.929], [3.785, 0.615, 20.843], [2.101, 1.867, 21.239], [5.6, 4.336, 23.408], [2.11, 2.898, 24.932], [8.961, 7.134, 20.942], [2.108, 8.148, 24.933], [2.231, 7.208, 21.052], [2.098, 9.863, 21.209], [4.126, 2.358, 19.969], [7.362, 8.467, 23.123], [9.07, 1.877, 21.211], [5.603, 5.704, 24.886], [9.099, 9.888, 20.803], [3.845, 0.487, 22.92], [1.934, 7.946, 17.512], [5.608, 9.578, 23.404], [5.6, 2.896, 24.932], [4.004, 7.487, 19.25], [3.858, 8.463, 23.115], [6.708, 3.958, 14.753], [3.852, 1.747, 24.501], [2.284, 3.415, 19.889], [3.854, 3.21, 23.107], [5.578, 4.578, 21.193], [7.357, 6.996, 24.509], [0.36, 8.467, 23.113], [0.362, 5.744, 22.92], [7.35, 3.216, 23.113], [0.351, 0.954, 20.783], [0.36, 7.0, 24.503], [2.109, 9.584, 23.406], [3.862, 5.74, 22.924], [5.434, 8.67, 18.504], [0.36, 2.703, 19.69], [1.205, 0.187, 18.855], [7.353, 1.75, 24.504], [9.112, 8.146, 24.935], [3.774, 4.776, 19.339], [7.296, 4.766, 19.264], [9.42, 6.746, 18.001], [2.0, 6.906, 16.403], [0.787, 5.403, 19.116], [7.169, 10.337, 18.769], [7.47, 1.51, 11.436], [5.341, 7.332, 16.933], [3.307, 0.715, 16.48], [3.246, 5.917, 16.757], [10.339, 5.548, 17.873], [8.96, 2.578, 14.801], [5.224, 2.0, 17.621], [8.235, 0.39, 17.701], [9.01, 1.789, 11.556], [0.368, 8.07, 19.738], [0.482, 1.4, 15.967], [4.871, 0.909, 16.645], [4.998, 5.87, 14.987], [5.377, 1.376, 15.24], [0.812, 5.806, 16.645], [5.413, 4.783, 17.234], [9.602, 4.24, 17.759], [6.939, 2.366, 19.91], [8.986, 1.495, 18.415], [6.981, 0.237, 10.932], [7.126, 2.157, 14.789], [4.806, 5.968, 16.549], [1.704, 1.216, 17.369], [2.038, 7.356, 15.021]]}, "structure_after_r2SCAN": {"cell_angstrom": [10.5, 10.5, 30.0], "elements": "Si Si O O O Si O Si Si O O Si O O Si O O O O O O Si O O Si Si Si Si O O O Si O O O O Si O Si O O O O O Si O O O Si O O Si O Si O O Si O O O Si O Si O O O O O Si O Si O O O O Hf O Hf O Hf O O Hf O Hf Hf O O Hf O O O Hf O Hf O Hf O O O Hf O Hf O Hf Hf O Hf O O O O O O O O O O O O Hf O O O O Hf Hf O O Hf O O O Hf Hf Hf O Hf O O Hf O O O O P O O P O O O P O O P O O O P O O O O O O O O Nb P Nb O", "tags": "0110110001000111101101101011110110011101111111001001001110100000110001002121111122221222211212122111112211122121112121212212121212222122211122111111111111111111111111111111", "positions_angstrom": [[5.265, 9.789, 6.121], [7.557, 5.778, 9.172], [1.062, 5.602, 13.074], [4.364, 3.748, 6.526], [8.658, 5.326, 10.285], [1.133, 4.091, 12.531], [2.082, 4.79, 7.176], [4.171, 7.804, 8.134], [0.012, 1.104, 6.848], [3.304, 9.741, 11.83], [4.382, 6.175, 7.853], [0.307, 8.926, 5.856], [2.952, 1.602, 7.331], [10.175, 0.789, 13.584], [9.341, 8.42, 11.256], [7.121, 1.905, 12.85], [6.538, 5.895, 12.634], [5.263, 8.869, 7.498], [10.487, 3.864, 11.404], [9.777, 9.943, 11.312], [6.665, 4.502, 8.646], [3.8, 8.298, 11.289], [1.786, 2.926, 9.066], [0.81, 10.486, 5.959], [10.284, 0.764, 11.974], [8.231, 9.89, 6.093], [1.196, 6.735, 11.922], [6.584, 7.177, 11.621], [2.526, 3.971, 11.749], [1.32, 1.11, 11.618], [0.596, 0.721, 8.346], [5.739, 5.132, 13.797], [1.03, 3.058, 13.759], [3.448, 6.298, 5.485], [4.139, 8.991, 5.195], [7.925, 8.02, 11.913], [2.876, 0.694, 11.334], [7.105, 2.717, 10.486], [2.056, 1.378, 8.664], [2.706, 7.25, 11.823], [9.346, 8.105, 9.678], [7.75, 1.212, 16.199], [6.562, 6.728, 10.05], [4.698, 4.067, 13.175], [10.219, 4.915, 10.194], [3.902, 1.808, 11.92], [1.498, 8.148, 5.065], [10.365, 4.466, 8.652], [10.456, 2.103, 14.487], [6.758, 9.815, 5.434], [2.825, 8.132, 7.276], [5.948, 3.371, 9.538], [8.307, 6.558, 7.945], [2.994, 7.885, 5.668], [3.924, 8.15, 9.679], [2.956, 0.605, 9.722], [4.013, 3.43, 11.857], [8.932, 0.849, 6.484], [0.007, 7.772, 12.161], [9.318, 9.075, 5.167], [3.603, 5.219, 6.746], [0.397, 2.699, 6.737], [4.455, 2.186, 7.132], [5.073, 0.924, 6.295], [4.829, 3.929, 10.552], [0.814, 6.079, 10.462], [5.297, 2.321, 8.531], [10.45, 8.149, 7.274], [1.056, 3.74, 7.846], [5.248, 8.017, 11.923], [9.045, 8.014, 8.104], [8.076, 9.159, 7.526], [2.167, 6.235, 24.73], [3.949, 10.43, 19.034], [9.163, 6.235, 24.726], [9.014, 8.894, 19.138], [9.294, 10.133, 17.424], [4.02, 6.593, 20.709], [7.118, 8.152, 19.074], [7.508, 1.159, 20.66], [9.156, 3.426, 24.786], [2.162, 0.985, 24.736], [0.414, 2.277, 24.364], [0.418, 1.023, 22.78], [8.885, 3.824, 19.503], [9.169, 10.114, 23.266], [9.168, 0.986, 24.737], [0.413, 3.75, 22.977], [3.915, 7.525, 24.362], [5.446, 10.403, 16.786], [5.647, 7.647, 21.101], [5.664, 8.675, 24.789], [7.251, 6.58, 20.654], [5.66, 0.985, 24.722], [2.333, 9.071, 19.375], [7.423, 1.018, 22.78], [2.166, 4.863, 23.258], [9.255, 5.135, 21.029], [2.072, 5.213, 21.189], [2.225, 3.267, 17.664], [5.554, 4.142, 18.966], [5.704, 10.781, 21.103], [9.16, 4.86, 23.26], [7.401, 6.271, 22.78], [0.418, 6.799, 20.779], [3.842, 1.1, 20.694], [2.167, 2.37, 21.088], [5.658, 4.865, 23.262], [2.167, 3.427, 24.786], [9.008, 7.632, 20.813], [2.165, 8.677, 24.788], [2.289, 7.703, 20.914], [2.165, 10.359, 21.076], [4.171, 2.826, 19.782], [7.419, 8.996, 22.977], [9.116, 2.377, 21.05], [5.66, 6.233, 24.74], [9.168, 10.386, 20.693], [3.903, 1.016, 22.774], [1.984, 8.436, 17.348], [5.666, 10.106, 23.259], [5.657, 3.425, 24.786], [4.021, 7.921, 19.062], [3.916, 8.992, 22.969], [6.754, 4.199, 14.681], [3.91, 2.276, 24.356], [2.326, 3.899, 19.724], [3.912, 3.739, 22.961], [5.634, 5.066, 21.04], [7.414, 7.524, 24.364], [0.418, 8.996, 22.967], [0.419, 6.272, 22.775], [7.407, 3.745, 22.967], [0.413, 1.461, 20.663], [0.418, 7.529, 24.358], [2.166, 10.113, 23.26], [3.919, 6.268, 22.778], [5.476, 9.062, 18.356], [0.401, 3.192, 19.559], [1.275, 0.647, 18.771], [7.41, 2.279, 24.358], [9.17, 8.675, 24.789], [3.824, 5.245, 19.187], [7.336, 5.242, 19.096], [9.474, 7.234, 17.896], [2.016, 7.407, 16.23], [0.86, 5.895, 18.957], [7.303, 10.766, 18.637], [7.573, 1.52, 11.361], [5.392, 7.729, 16.747], [3.391, 1.136, 16.344], [3.256, 6.391, 16.541], [10.39, 6.044, 17.73], [9.058, 2.885, 14.641], [5.332, 2.414, 17.448], [8.356, 0.826, 17.568], [9.114, 1.784, 11.404], [0.42, 8.552, 19.601], [0.495, 1.619, 15.912], [4.948, 1.306, 16.509], [5.042, 6.192, 14.816], [5.45, 1.701, 15.079], [0.83, 6.317, 16.48], [5.389, 5.192, 17.076], [9.66, 4.734, 17.606], [6.989, 2.836, 19.748], [9.013, 2.029, 18.199], [7.07, 0.217, 10.951], [7.227, 2.41, 14.66], [4.818, 6.382, 16.37], [1.789, 1.609, 17.254], [2.022, 7.869, 14.849]]}, "notes_on_the_results": {"note": "This is one small cell. Its step scatters from cell to cell by 0.6 to 1.2 V, depending on the layer, so only the mean of many is a prediction. A state's shares are as the DFT code divides it among the atoms, and another division would give other shares. In 30 of the 114 cells in the mean, cutting 3 bonds or fewer would part the two films. The other 84 have a mean shift of −0.62 ± 0.10 V."}, "run_times": ["melt and quench of 2 cells with the learned potential PET-MAD, 64 runs (172 atoms): 2,128 to 6,033 s each on 4 vCPUs (AMD EPYC, Intel Xeon).", "r²SCAN relaxation, 127 runs (172 atoms): 105 to 955 s each on 16 vCPUs (AMD EPYC, Intel Xeon).", "HSE06 single point, 3 runs (172 atoms): 422 to 523 s each on 16 vCPUs (AMD EPYC, Intel Xeon)."]}